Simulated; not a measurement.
{"formula": "Sc4Co3Ga16", "space_group": "P4/mmm", "property": "orbital make-up of the electronic states", "method": {"name": "r²SCAN, with Löwdin's projections of the states", "program": "our DFT code", "known_error": "In our tests on 61 crystals, our DFT code and VASP agreed within 0.05 eV on a centre and 1 point on a share nine times in ten, but another choice of orbitals often changes a share by 10 to 60% of itself, and typically moves a centre by 0.1 eV, or by 0.3 for an early metal's d and 0.7 for a metal's p."}, "notes": ["Our DFT code projects the states on free atoms' orbitals, made orthogonal by Löwdin's method, and our own script averages over energy, so counts and shares are approximate.", "A shell's centre is the mean energy of the middle 80% of its filled states, over all its element's atoms, and its marks are the means around their 10% and 90% points. Its count includes its share of the bonds, so a formally empty shell has one too.", "Energies are from the Fermi level, and states are counted down to −12 eV, or −17 for Sc 3d, Ga 4s and Ga 4p. A shell may have gaps between its marks, so its centre is a mean and needn't be a level. Weight in a distant band can pull a mark far out, and the centre too.", "Densities of states are of both spins, and are converged to about 5%, except beside narrow peaks and in dips. Those at the Fermi level are averaged over about 0.1 eV, so beside a steep edge they take in its tail.", "The rest of the states lies in shells that aren't named, such as most elements' outer s, or in no orbital, as between the atoms. Most metals' empty p shells aren't projected on, so their neighbours' counts and shares take in part of that weight.", "The d shell of Sc is wide enough to take in part of the neighbours' states, so its weight in the filled states and at the Fermi level can be too high.", "The remaining notes are on the crystal's structure and ground state.", "r²SCAN puts the magnetic metals Cr, Fe and Co too low in energy beside many of their compounds, so one that has been made can seem unstable, most of all where that element is among its competing phases."], "structure": {"cell": {"a": 5.845, "c": 10.71}, "sites": [["Sc", "4i", 0, 0.5, 0.1947], ["Co", "1a", 0, 0, 0], ["Co", "2e", 0, 0.5, 0.5], ["Ga", "2g", 0, 0, 0.2173], ["Ga", "2h", 0.5, 0.5, 0.1948], ["Ga", "4j", 0.2796, 0.2796, 0], ["Ga", "8r", 0.2505, 0.2505, 0.3807]], "relaxed_in": "r²SCAN", "starting_structure": "a calculated one from the Alexandria database"}, "values": {"filled_shells": {"Sc 3d": {"electrons_per_atom": 2.0, "centre_eV": -2.33, "lower_mark_eV": -6.4, "upper_mark_eV": -0.5}, "Co 3d": {"electrons_per_atom": 8.0, "centre_eV": -1.81, "lower_mark_eV": -3.4, "upper_mark_eV": -0.8}, "Ga 4s": {"electrons_per_atom": 1.1, "centre_eV": -6.74, "lower_mark_eV": -10.3, "upper_mark_eV": -2.8}, "Ga 4p": {"electrons_per_atom": 2.2, "centre_eV": -3.87, "lower_mark_eV": -8.7, "upper_mark_eV": -1.0}}, "states_at_the_fermi_level_per_eV_per_atom": 0.17, "mean_states_per_eV_per_atom_in_ranges_from_the_fermi_level": {"−1.5 to 0 eV": 0.59, "−0.3 to 0 eV": 0.24, "0 to 0.3 eV": 0.21, "0 to 1.5 eV": 0.37}, "shares_at_the_fermi_level_percent": {"Ga 4p": 40, "Sc 3d": 25, "Co 3d": 25, "Ga 4s": 7, "the rest": 3}, "states_at_the_fermi_level_per_eV_per_atom_of_its_element": {"Sc 3d": 0.25, "Co 3d": 0.33, "Ga 4s": 0.018, "Ga 4p": 0.1}}, "ground_state": {"method": "r²SCAN", "program": "our DFT code", "energy_above_hull_meV_per_atom": 3, "magnetic_order": "none"}, "notes_on_the_results": {"notes": ["Within 1.5 eV of the Fermi level the density of states, per eV and atom and averaged over about 0.1 eV, is highest (1.07) at −1.30 eV. Within 1.5 eV of the Fermi level it is lowest (0.17) at the Fermi level."]}, "run_times": {"this_property": ["Our DFT code, r²SCAN single point with density of states (23 atoms, 144 k-points, 726-point k-mesh for the density of states): 73 s on 16 vCPUs (Intel Xeon)."]}}